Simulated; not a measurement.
{"formula": "YCoIrGe2", "space_group": "I-4m2", "property": "magnetic ground state among collinear orders", "method": {"name": "r²SCAN", "program": "dft", "known_error": "On metals of V to Ni other than oxides and halides in our tests, it told rightly whether a magnet has a net moment or is an antiferromagnet in 82 of 96, made strong magnets' net moments 14% too large on average, and gave moments to 13 of 22 that have no magnetic order. Its competing phases and elements may have used any of our builds. Put on one zero, their energies agreed within 0.13 meV per atom in nine of ten, but about one magnetic run in fifty ended in another state."}, "notes": ["The moments are spins alone, and a site's is that within a sphere whose radius is about 0.4 of its atom's shortest bond.", "The values with spin–orbit coupling rest on a further run, with no atom moved and the spins started along c. All the others leave it out.", "r²SCAN puts the magnetic metals Cr, Fe and Co too low in energy beside many of their compounds, so one that has been made can seem unstable, most of all where that element is among its competing phases.", "Plain r²SCAN's moments in the antiferromagnetic metals that we tested were about right where the measured ones are large, but 1 to 2 μB too high where those are about 2 μB or less. Plain r²SCAN also gives moments, small or large, to many metals that have no magnetic order."], "caution": "Some of these results are doubtful; see the notes after them.", "values": {"magnetic_order": "antiferromagnetic", "kind_of_order_is_decided_in_this_method": true, "net_moment_μB_per_formula_unit": 0.0, "site_moments_μB": {"Co": [0.78, -0.78]}, "with_spin_orbit": {"sizes_of_spin_moments_μB": {"Co": 0.77}}, "without_it_on_the_same_k_points": {"sizes_of_spin_moments_μB": {"Co": 0.78}}, "list_of_orders": [{"order": "the ground state's order (spins opposed in half of the Co–Co pairs at 4.03 Å)", "energy_meV_per_magnetic_atom": -9.0}, {"order": "no moments", "energy_meV_per_magnetic_atom": 0}]}, "structure": {"cell": {"a": 4.042, "c": 10.228}, "sites": [["Y", "2a", 0, 0, 0], ["Co", "2c", 0, 0.5, 0.25], ["Ir", "2d", 0, 0.5, 0.75], ["Ge", "4e", 0, 0, 0.3767]], "relaxed_in": "r²SCAN", "starting_structure": "a calculated one from the Alexandria database"}, "ground_state": {"method": "r²SCAN", "program": "dft", "energy_above_hull_meV_per_atom": 23}, "notes_on_the_results": {"notes": ["By their coarse meshes of k-points, the list's energies can be several meV off.", "Spins are opposed in half of the Co–Co pairs at 4.04 Å and in all at 5.72 Å. The spins form alternating (101) layers, 3.8 Å apart. Only some starts reach its moments, and DFT often gives such a metal moments that the real one lacks, so this one's may not be real.", "This is the lowest state found from seven collinear starts. The list's distances and energies, per Co, are from rougher runs with fewer k-points, on the structure relaxed from parallel spins. With the two compared states relaxed and with the full k-points, this state lies 8.9 meV per Co below the state without moments."]}}